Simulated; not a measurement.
{"property": "formation energy and charge levels of a defect in a 2D semiconductor or insulator", "host": "monolayer GaS (GaSe type)", "formula": "GaS", "defect": "an interstitial of Ga inside the layer", "symbol": "Ga_i", "series": ["Interstitials in monolayer GaS, with what is put in changing", "Monolayers with Ga as an interstitial, with the host changing"], "method": "Plane-wave PAW DFT in our DFT code, on a free-standing monolayer that repeats only in its plane, with no symmetry and no vibrations. r²SCAN+rVV10 made 84 rough relaxations in a cell of 48 sites at one k-point, from different sites, remade bonds, random moves and net spins, and from the lowest neutral shapes among 120 relaxations in the learned potential PET-MAD and in another. r²SCAN+rVV10 relaxed the lowest few at each charge in the main cell of 144 sites at Γ, and HSE06, which has no dispersion here, relaxed the lowest few of those, and each charge's shape at the next. r²SCAN+rVV10 also tried HSE06's lowest. rev-vdW-DF2 relaxed only r²SCAN+rVV10's lowest, or failing that HSE06's. Each of these three functionals has its own lattice, which is held. Forces were brought under 0.025 eV/Å. The charges from −2 to +2 were tried. The screened hybrid is a single point on HSE06's structure. It is r²SCAN with a share of exact exchange that follows the sheet's calculated screening, from 15% at short range to 100% at long range. Spin–orbit coupling is only in the values that name it, which are single points with any moment along the normal. Each listed charge's lowest state in the main cell was tested by our DFT code's search for lower electronic states. A charged cell is corrected to a lone defect by our own form of the dielectric-slab correction (after Komsa and others, Phys. Rev. X 4, 031044), with r²SCAN+rVV10's static polarisabilities and the far atoms' potentials.", "lab_check_and_known_error": "This kind missed its lab check for levels, sites and ionisation energies, and passed it for the type of doping. The levels were measured by tunnelling in Mo and W dichalcogenides on substrates, while these sheets are free, and are themselves uncertain by 0.1 to 0.35 eV. With spin–orbit shifts added, HSE06's one-electron levels missed 21 measured depths by 0.30 eV on average (14% of the gap, against a mark of 10%), mostly by being shallower, and ordered 87% of clearly different pairs rightly. Its charge transition levels missed 12 by 0.29 eV (15%), the screened hybrid's by 0.27 (14%), and both ordered only 55% rightly. HSE06 had the measured type of doping in 24 of 26 cases, and the site, shape or spin in 10 of 14, some of them measured on thicker crystals, and two hosts' ionisation energies missed by 3% on average. Before doubtful measurements were set aside those were 25 of 29, 10 of 15 and, for three hosts, 6%. No formation energy was checked against a measurement. In r²SCAN+rVV10, and mostly in Mo and W dichalcogenides, a cell about twice as large moved formation energies and levels by 0.02 eV on average (under 1% of the mean energy or gap), though a shallow carrier's can move by 0.2. In that functional VASP repeated 49 formation energies to 0.02 eV on average (0.7% of their mean size), and 99 levels to under 0.01 eV (0.3% of the gap). In 59 cases from across this kind, a search with three times the starts found an HSE06 state that was over 0.1 eV lower (4% of a typical gap) at 10 of 195 charges, by up to 0.85 eV, though at none in a Mo or W dichalcogenide.", "definitions": "A defect counts as named while its guests stay near their sites and no other atom leaves its own by most of a bond. Other defects of the same atoms, such as swaps, weren't searched in full. Charge transition levels are thermodynamic, between the lowest shapes and spins found at each charge, and include the weakly screened energy of charging a sheet in vacuum. Of the band gaps, only the screened hybrid's and G₀W₀'s have that energy too, so a level just beyond another method's edge (a negative depth) can be inside a free sheet's gap. The screened hybrid's depths can be a few tenths of an eV too large, as its gap is mostly wider than G₀W₀'s and lacks spin–orbit coupling. A substrate or a dielectric would narrow the gap, and make donors and acceptors shallower. A carrier spreads over the cell if its mean weight on the outer half of the atoms is over 60% of that on all. A charge that is only such a carrier isn't counted, and a method that doesn't hold a charge has no value for its levels. A defect that is positive at mid-gap acts as a donor, and one that is negative as an acceptor, while a neutral one may still be a deep trap. There two charges are given where a level lies within 0.1 eV, and a neutral defect's spread carrier counts as given up. The screening length is 2π times the in-plane polarisability. One-electron levels are Kohn–Sham eigenvalues above that method's valence band, aligned by the far atoms with no charge correction. They're among the ten bands on either side of the last filled one, less those that spread over the cell. Without spin or spin–orbit coupling each holds two electrons. HSE06's solid reservoirs have r²SCAN+rVV10's cells, which are scaled to its own minimum unless they hold layers, chains or molecules. In a limit that is rich in one of the host's elements, the monolayer sets the other's, and no further compound is considered. A method in which the monolayer is unstable against its elements has no such limits. Heights count from the bent sheet, and nearest atoms are in Å from the defect's middle, with z along the normal. Moments are Hirshfeld's. A small v is a vacancy.", "notes": ["In HSE06 and r²SCAN+rVV10 neutral Ga_i is metastable, since the same atoms are lower as another defect, which is described at the end. No barrier between them was calculated, and no other neutral value is of that form.", "At the charge -2, HSE06 didn't hold a further electron at the defect, though a run held it with the same atoms as another defect.", "This interstitial is highly metastable, and pushes one of the host's atoms off its site at only some charges. Each form is the lowest that stayed inside the sheet, so its levels and its stable and mid-gap charges may join different centres, and depend on which forms count."], "host_values": {"lattice_constants_Å": {"HSE06": [3.598], "r²SCAN+rVV10": [3.577], "rev-vdW-DF2": [3.61]}, "bonds_in_HSE06_Å": {"Ga–S": [2.33], "Ga–Ga": [2.46]}, "band_gap_eV": {"HSE06": 3.24, "screened hybrid": 4.29, "r²SCAN+rVV10": 2.81, "rev-vdW-DF2": 2.43, "r²SCAN+rVV10 with spin–orbit coupling": 2.8, "G₀W₀ from r²SCAN, on HSE06's structure": 4.25}, "valence_band_from_the_vacuum_eV": {"HSE06": -6.78, "screened hybrid": -7.34, "r²SCAN+rVV10": -6.49, "rev-vdW-DF2": -6.45, "r²SCAN+rVV10 with spin–orbit coupling": -6.49}, "static_screening_length_in_r²SCAN+rVV10_Å": 32.8, "carriers_trapped_by_the_perfect_sheet": {"about": "In the same cells and methods, the sheet with no defect was searched for a pair of holes or of electrons that traps itself, from joined atoms and broken bonds, and in HSE06 for a single carrier, from a few distortions. A positive depth means that they are lower trapped than in the band, and a negative one that the state is metastable. No barrier to trapping was calculated, and none of this was checked against a measurement.", "states": [{"carriers": "two electrons", "structure_in_HSE06": "Of the host's atoms, these have drawn together: Ga–Ga from 4.36 to 2.71 Å. Of the host's atoms, these have drawn apart: Ga–S from 2.33 to 3.26 Å and Ga–S from 2.33 to 3.27 Å.", "transition": "(0/-2)", "below_the_conduction_band_eV": {"HSE06": -0.64, "screened hybrid": -0.13, "r²SCAN+rVV10": -0.77}}, {"carriers": "a hole", "structure_in_HSE06": "No bond is made or broken. The largest moment is 0.12 μB, on Ga.", "transition": "(+1/0)", "above_the_valence_band_eV": {"HSE06": -0.27, "screened hybrid": 0.25}}, {"carriers": "two holes", "structure_in_HSE06": "Of the host's atoms, these have drawn apart: Ga–Ga from 2.46 to 4.32 Å.", "transition": "(+2/0)", "above_the_valence_band_eV": {"HSE06": -0.43, "screened hybrid": 0.01, "r²SCAN+rVV10": -0.83}}]}, "formation_energy_eV_per_formula_unit": {"HSE06": -1.55, "r²SCAN+rVV10": -1.46, "rev-vdW-DF2": -1.28}}, "formation_energy_when_neutral_eV": {"caution": "Some of these results are doubtful; see the notes after them.", "from solid Ga (Cmce)": {"HSE06": 3.52, "r²SCAN+rVV10": 3.5, "rev-vdW-DF2": 3.1}, "Ga-rich": {"HSE06": 3.52, "r²SCAN+rVV10": 3.5, "rev-vdW-DF2": 3.1}, "S-rich": {"HSE06": 5.07, "r²SCAN+rVV10": 4.96, "rev-vdW-DF2": 4.38}, "notes_on_the_results": {"caution": ["At the charge 0 the same atoms were 1.4 eV lower as another defect, in HSE06, which isn't counted."]}}, "energy_released_as_the_free_neutral_atom_joins_the_sheet_eV": {"HSE06": -0.88, "r²SCAN+rVV10": -0.47, "rev-vdW-DF2": -0.44}, "charge_with_the_Fermi_level_at_mid_gap": {"HSE06": "+1", "screened hybrid": "+1 or 0", "r²SCAN+rVV10": "+1 or 0", "rev-vdW-DF2": "+1 or 0"}, "charges_stable_within_the_gap": {"HSE06": [1, 0, -1], "screened hybrid": [1, 0, -1]}, "charge_transition_levels": [{"transition": "(+2/+1)", "from_the_vacuum_eV": {"HSE06": -7.42, "screened hybrid": -7.46, "r²SCAN+rVV10": -7.39, "rev-vdW-DF2": -7.5, "r²SCAN+rVV10 with spin–orbit coupling": -7.39}, "above_the_valence_band_eV": {"HSE06": -0.64, "screened hybrid": -0.12, "r²SCAN+rVV10": -0.9, "rev-vdW-DF2": -1.06, "r²SCAN+rVV10 with spin–orbit coupling": -0.9}, "below_the_conduction_band_eV": {"HSE06": 3.88, "screened hybrid": 4.41, "r²SCAN+rVV10": 3.7, "rev-vdW-DF2": 3.49, "r²SCAN+rVV10 with spin–orbit coupling": 3.7}, "notes_on_the_results": {"caution": ["In HSE06 and the screened hybrid the perfect sheet's own level for trapped holes is deeper than this one or within 0.2 eV of it, so in this step the defect holds them little better, if at all."]}}, {"transition": "(+1/0)", "caution": "Some of these results are doubtful; see the notes after them.", "from_the_vacuum_eV": {"HSE06": -5.05, "screened hybrid": -5.16, "r²SCAN+rVV10": -5.11, "rev-vdW-DF2": -5.17, "r²SCAN+rVV10 with spin–orbit coupling": -5.11}, "above_the_valence_band_eV": {"HSE06": 1.72, "screened hybrid": 2.17, "r²SCAN+rVV10": 1.38, "rev-vdW-DF2": 1.28, "r²SCAN+rVV10 with spin–orbit coupling": 1.38}, "below_the_conduction_band_eV": {"HSE06": 1.52, "screened hybrid": 2.12, "r²SCAN+rVV10": 1.43, "rev-vdW-DF2": 1.15, "r²SCAN+rVV10 with spin–orbit coupling": 1.43}, "notes_on_the_results": {"caution": ["At the charge 0 the same atoms were 1.4 eV lower as another defect, in HSE06, which isn't counted."]}}, {"transition": "(0/-1)", "caution": "Some of these results are doubtful; see the notes after them.", "from_the_vacuum_eV": {"HSE06": -4.48, "screened hybrid": -4.5, "r²SCAN+rVV10": -4.49, "rev-vdW-DF2": -4.67, "r²SCAN+rVV10 with spin–orbit coupling": -4.49}, "above_the_valence_band_eV": {"HSE06": 2.3, "screened hybrid": 2.83, "r²SCAN+rVV10": 2.0, "rev-vdW-DF2": 1.77, "r²SCAN+rVV10 with spin–orbit coupling": 2.0}, "below_the_conduction_band_eV": {"HSE06": 0.94, "screened hybrid": 1.46, "r²SCAN+rVV10": 0.8, "rev-vdW-DF2": 0.66, "r²SCAN+rVV10 with spin–orbit coupling": 0.8}, "notes_on_the_results": {"caution": ["At the charge 0 the same atoms were 1.4 eV lower as another defect, in HSE06, which isn't counted. At the charge -1 the same atoms were 0.4 eV lower as another defect, in HSE06, which isn't counted."]}}], "agreement_of_the_methods": "HSE06, r²SCAN+rVV10 and rev-vdW-DF2 agree on the sign of the formation energy from the elements, and span 0.42 eV, or 12% of the largest. HSE06, screened hybrid, r²SCAN+rVV10 and rev-vdW-DF2 agree on its charge at mid-gap, though a level lies close to there. From the vacuum, the 4 functionals' (+2/+1) levels span 0.11 eV, or 3% of HSE06's gap. From the vacuum, the 4 functionals' (+1/0) levels span 0.12 eV, or 4% of HSE06's gap. From the vacuum, the 4 functionals' (0/-1) levels span 0.19 eV, or 6% of HSE06's gap.", "states": [{"charge": 2, "method": "HSE06", "net_spin_μB": 1, "structure": "One Ga lies in the sheet's middle plane, in a hollow, with 6 Ga at 2.60 Å.", "largest_moments_μB": ["Ga 0.11", "Ga 0.08", "Ga 0.08", "Ga 0.08", "Ga 0.08", "Ga 0.08", "Ga 0.08"], "Bader_charges_e": ["Ga +0.39"], "one_electron_levels_in_the_gap_eV": {"HSE06": ["0.21: up, filled, 58% on Ga, 42% on S", "2.60: up, empty, 50% on Ga, 50% on S", "2.85 (×2): up, empty, 63% on Ga, 37% on S", "3.14 (×2): up, empty, 64% on Ga, 36% on S", "3.23 (×2): up, empty, 51% on S, 49% on Ga", "0.90: down, empty, 61% on Ga, 39% on S", "2.69: down, empty, 50% on Ga, 50% on S", "2.94 (×2): down, empty, 62% on Ga, 38% on S"], "r²SCAN+rVV10 with spin–orbit coupling": ["0.07: filled", "0.45: empty", "2.12: empty", "2.22: empty", "2.38 (×2): empty", "2.46 (×2): empty", "2.70 (×3): empty", "2.74 (×2): empty", "2.76: empty", "2.79: empty"]}, "charge_correction_eV": 3.12, "nearest_atoms": ["Ga 0.00 0.00 0.01", "Ga 1.91 -1.10 1.38", "Ga 1.91 -1.09 -1.38", "Ga -1.92 -1.10 1.38", "Ga -1.91 -1.09 -1.38", "Ga 0.00 2.21 1.37", "Ga 0.00 2.21 -1.37", "S 0.00 -2.11 2.30", "S 1.83 1.06 2.30", "S 0.00 -2.11 -2.30", "S -1.83 1.06 2.30", "S 1.83 1.06 -2.30", "S -1.83 1.06 -2.30"], "next_states_found": [{"higher_by_eV": {"HSE06": 0.0}, "net_spin_μB": 1, "structure": "One Ga lies in the sheet's middle plane, in a hollow, with 2 S at 2.45 Å and 4 Ga at 2.54 Å."}]}, {"charge": 1, "method": "HSE06", "net_spin_μB": 0, "structure": "One Ga lies in the sheet's middle plane, in a hollow, with 6 Ga at 2.63 Å.", "Bader_charges_e": ["Ga +0.43"], "one_electron_levels_in_the_gap_eV": {"HSE06": ["0.16: filled, 57% on Ga, 43% on S", "2.98 (×2): empty, 63% on Ga, 37% on S", "3.18: empty, 64% on Ga, 36% on S"], "r²SCAN+rVV10 with spin–orbit coupling": ["0.10 (×2): filled", "2.52 (×4): empty"]}, "charge_correction_eV": 0.78, "nearest_atoms": ["Ga 0.00 0.00 0.00", "Ga -1.98 -1.14 -1.29", "Ga 1.98 -1.14 -1.29", "Ga 1.99 -1.14 1.29", "Ga -1.99 -1.14 1.29", "Ga 0.00 2.29 1.29", "Ga 0.00 2.29 -1.29", "S 0.00 -2.09 2.22", "S 0.00 -2.09 -2.22", "S 1.81 1.05 2.22", "S -1.81 1.05 2.22", "S 1.81 1.05 -2.22", "S -1.81 1.05 -2.22"]}, {"charge": 0, "method": "HSE06", "net_spin_μB": 1, "structure": "One Ga lies 0.55 Å inwards and 1.38 Å sideways from a site of Ga, with 2 S at 2.34 and 2.57 Å and 4 Ga at 2.58, 2.60, 2.69 and 2.84 Å. From it, that site's other neighbours are 1 S at 3.97 Å. One Ga lies 0.55 Å inwards and 1.38 Å sideways from a site of Ga, with 2 S at 2.34 and 2.57 Å and 4 Ga at 2.58, 2.60, 2.69 and 2.84 Å.", "largest_moments_μB": ["Ga 0.17", "Ga 0.17"], "Bader_charges_e": ["Ga +0.42", "Ga +0.42"], "one_electron_levels_in_the_gap_eV": {"HSE06": ["0.46: up, filled, 54% on Ga, 46% on S", "1.42: up, filled, 67% on Ga, 33% on S", "0.70: down, filled, 56% on Ga, 44% on S", "2.11: down, empty, 68% on Ga, 32% on S"], "r²SCAN+rVV10 with spin–orbit coupling": ["0.40: filled", "0.59: filled", "1.23: filled", "1.70: empty"]}, "nearest_atoms": ["Ga 1.30 0.15 0.66", "Ga -1.30 0.15 0.66", "S 0.00 1.75 2.19", "S -1.97 -1.35 2.33", "S 1.97 -1.35 2.33", "Ga 0.00 -0.28 -1.52", "Ga 3.86 -0.36 1.32", "Ga -3.86 -0.36 1.32", "Ga -1.86 2.88 1.22", "Ga 1.86 2.88 1.22", "Ga 3.64 -0.30 -1.18", "Ga -3.65 -0.30 -1.18", "S -3.66 1.79 2.29", "S 3.66 1.79 2.30", "Ga 1.83 2.83 -1.23", "Ga -1.83 2.83 -1.24", "S 1.88 -1.37 -2.36", "S -1.88 -1.38 -2.36", "Ga 1.83 -3.38 1.24", "Ga -1.83 -3.38 1.24"], "next_states_found": [{"higher_by_eV": {"HSE06": 0.18}, "net_spin_μB": 1, "structure": "One Ga lies in the sheet's middle plane, bridging two atoms, with 2 Ga at 2.32 Å. Of the host's atoms, these have drawn apart: Ga–Ga from 2.46 to 4.29 Å."}]}, {"charge": -1, "method": "HSE06", "net_spin_μB": 0, "structure": "One Ga lies 0.61 Å from the sheet's middle plane, in a hollow, with 2 S at 2.38 and 2.56 Å and 5 Ga at 2.54, 2.65, 2.71, 2.76 and 2.92 Å. One Ga lies 0.61 Å from the sheet's middle plane, in a hollow, with 2 S at 2.38 and 2.56 Å and 5 Ga at 2.54, 2.65, 2.71, 2.76 and 2.93 Å. A site of Ga is empty, and around it Ga–S is 4.22 and 4.39 (×2) Å, against 4.09 Å in the perfect sheet and S–S is 3.63 (×2) and 3.93 Å, against 3.60 Å in the perfect sheet.", "Bader_charges_e": ["Ga +0.34", "Ga +0.34"], "one_electron_levels_in_the_gap_eV": {"HSE06": ["0.03: filled, 65% on S, 35% on Ga", "0.77: filled, 55% on Ga, 45% on S", "1.74: filled, 67% on Ga, 33% on S"], "r²SCAN+rVV10 with spin–orbit coupling": ["0.02 (×2): filled", "0.69 (×2): filled", "1.56 (×2): filled"]}, "charge_correction_eV": 0.76, "nearest_atoms": ["Ga -0.52 -1.23 0.58", "Ga 0.81 1.06 0.58", "S 1.47 -0.85 2.16", "S -2.16 -1.02 2.29", "S -0.20 2.38 2.29", "Ga -0.33 0.20 -1.51", "Ga 1.59 3.55 1.32", "Ga -2.28 -3.15 1.32", "Ga 3.36 0.22 1.20", "Ga 1.49 -3.02 1.20", "Ga -2.08 -2.98 -1.15", "Ga 1.54 3.30 -1.16", "Ga 1.49 -2.97 -1.23", "Ga 3.32 0.20 -1.23", "S 3.37 2.32 2.30", "S -0.33 -4.08 2.30", "S -2.19 -0.95 -2.39", "S -0.27 2.38 -2.39", "Ga -3.86 0.11 1.22", "Ga -2.02 3.29 1.22", "S 1.56 -0.90 -2.35"]}], "lowest_neutral_shapes_of_the_search": [{"method": "r²SCAN+rVV10, roughly, in the small cell", "above_the_lowest_eV": 0.0, "net_spin_μB": 1, "structure": "One Ga lies 0.56 Å inwards and 1.35 Å sideways from a site of Ga, with 2 S at 2.34 and 2.56 Å and 4 Ga at 2.54, 2.57, 2.65 and 2.83 Å. From it, that site's other neighbours are 1 S at 3.90 Å. One Ga lies 0.57 Å inwards and 1.37 Å sideways from a site of Ga, with 2 S at 2.34 and 2.57 Å and 4 Ga at 2.55, 2.57, 2.65 and 2.83 Å."}, {"method": "r²SCAN+rVV10, roughly, in the small cell", "above_the_lowest_eV": 0.25, "net_spin_μB": 1, "structure": "One Ga lies in the sheet's middle plane, bridging two atoms, with 2 Ga at 2.30 Å. Of the host's atoms, these have drawn apart: Ga–Ga from 2.44 to 4.21 Å."}, {"method": "r²SCAN+rVV10, roughly, in the small cell", "above_the_lowest_eV": 0.26, "net_spin_μB": 1, "structure": "One Ga lies 0.82 Å outwards and 0.71 Å sideways from a site of Ga, with 2 S at 2.27 and 2.31 Å and 1 Ga at 2.30 Å. From it, that site's other neighbours are 1 S at 2.79 Å and 1 Ga at 4.05 Å. One Ga lies 0.89 Å inwards and 0.93 Å sideways from a site of Ga, with 3 Ga at 2.30, 2.33 and 2.87 Å and 1 S at 2.49 Å. The sheet bends by 0.2 Å across the cell."}, {"method": "r²SCAN+rVV10, roughly, in the small cell", "above_the_lowest_eV": 0.44, "net_spin_μB": 1, "structure": "One Ga lies in the sheet's middle plane, bridging two atoms, with 6 Ga at 2.38 (×2), 2.79 (×2) and 2.80 (×2) Å. Of the host's atoms, these have drawn apart: Ga–Ga from 2.44 to 3.63 Å."}], "the_same_neutral_atoms_as_another_defect": {"lower_by_eV": {"HSE06": 1.42, "r²SCAN+rVV10": 1.26}, "method": "HSE06", "net_spin_μB": 1, "structure": "One Ga lies 2.03 Å beyond the sheet's outer plane of atoms, in a hollow, with 3 S at 2.77 and 2.88 (×2) Å."}, "run_times": ["r²SCAN+rVV10 single point in our DFT code (48 atoms): 14 s on 4 vCPUs (AMD EPYC).", "r²SCAN+rVV10 rough relaxations of the search, up to eight in turn, in our DFT code, 17 runs (49 atoms): 56 to 5,129 s each on 4 vCPUs (AMD EPYC, Intel Xeon).", "relaxations with a learned potential, and not DFT (49 atoms): 13 s on one shared H100.", "relaxations with the learned potential PET-MAD, and not DFT (49 atoms): 114 s on 16 vCPUs (AMD EPYC).", "r²SCAN+rVV10 single point in our DFT code, 6 runs (144 to 145 atoms): 38 to 307 s each on 16 vCPUs (AMD EPYC, Intel Xeon).", "r²SCAN+rVV10 relaxation in our DFT code, 12 runs (145 atoms): 95 to 388 s each on 16 vCPUs (AMD EPYC, Intel Xeon).", "HSE06 single point in our DFT code (144 atoms): 14 s on one H200.", "HSE06 relaxation in our DFT code, 2 runs (145 atoms): 443 to 919 s each on 16 vCPUs (Intel Xeon).", "HSE06 relaxation in our DFT code, 7 runs (145 atoms): 14 to 29 s each on one H200.", "HSE06 relaxation in our DFT code, 5 runs (145 atoms): 12 to 28 s each on one H100.", "r²SCAN+rVV10 search for a lower electronic state in our DFT code, 6 runs (145 atoms): 184 to 289 s each on 16 vCPUs (AMD EPYC).", "HSE06 search for a lower electronic state in our DFT code, 4 runs (145 atoms): 29 to 39 s each on one H200.", "HSE06 search for a lower electronic state in our DFT code, 2 runs (145 atoms): 34 to 38 s each on one H100.", "screened hybrid single point in our DFT code (144 atoms): 35 s on one H200.", "screened hybrid single point with a search for a lower electronic state in our DFT code, 2 runs (145 atoms): 51 to 95 s each on one H100.", "rev-vdW-DF2 single point in our DFT code (144 atoms): 43 s on 16 vCPUs (AMD EPYC).", "rev-vdW-DF2 relaxation with a search for a lower electronic state in our DFT code, 4 runs (145 atoms): 89 to 649 s each on 16 vCPUs (AMD EPYC, Intel Xeon).", "r²SCAN+rVV10 spin–orbit single point in our DFT code (144 atoms): 12 s on one H200.", "r²SCAN+rVV10 spin–orbit single point with a search for a lower electronic state in our DFT code (145 atoms): 38 s on one H100.", "screened hybrid single point with a search for a lower electronic state in our DFT code, 2 runs (145 atoms): 49 to 88 s each on one H200.", "r²SCAN+rVV10 spin–orbit single point with a search for a lower electronic state in our DFT code, 3 runs (145 atoms): 14 to 31 s each on one H200."]}